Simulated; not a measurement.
{"formula": "MnNi5Rh2", "space_group": "Pbam", "property": "electric field gradients and quadrupole couplings", "method": {"name": "r²SCAN", "program": "our DFT code", "known_error": "In our tests on 74 crystals, none a known magnet or with a U, 83 quadrupole couplings lay typically 10% from the measured ones, but small ones can be far off, and in four salts with nearly degenerate d orbitals Fe's Mössbauer splittings were mostly 1.6 to 3 times too large."}, "notes": ["The gradients are for atoms at rest. Vzz is the tensor's principal value of largest size. A coupling is the size of eQVzz/h, for the isotope's tabulated quadrupole moment Q (Stone, IAEA, INDC(NDS)-0833, 2021). A site's number counts its element's sites in the structure's order.", "The gradients are those of the magnetic state, whose order, uneven filling of the orbitals or slight distortion can give a site a gradient or an asymmetry that the structure's symmetry forbids. Where it makes a site's atoms differ, the largest is given. An NQR line leaves out the hyperfine field of that order, which would split it.", "The remaining notes are on the crystal's structure and ground state.", "r²SCAN can give a metal moments that are too large, or that the real one lacks, and can choose the wrong order."], "caution": "Some of these results are doubtful; see the notes after them.", "values": {"sites": {"Mn": {"Vzz_1e21_V_per_m2": 1.01, "asymmetry": 0.56, "Vzz_axis": "at 43° to its shortest bond (to Ni)", "isotope": "55Mn", "quadrupole_coupling_size_MHz": 8.08, "highest_NQR_line_MHz": 2.3}, "Ni1": {"Vzz_1e21_V_per_m2": 1.8, "asymmetry": 0.82, "isotope": "61Ni", "quadrupole_coupling_size_MHz": 7.05, "highest_NQR_line_MHz": 3.9}, "Ni2": {"Vzz_1e21_V_per_m2": 1.63, "asymmetry": 0.77, "isotope": "61Ni", "quadrupole_coupling_size_MHz": 6.38, "highest_NQR_line_MHz": 3.49}, "Ni3": {"Vzz_1e21_V_per_m2": -1.98, "asymmetry": 0.25, "isotope": "61Ni", "quadrupole_coupling_size_MHz": 7.74, "highest_NQR_line_MHz": 3.91}, "Rh": {"Vzz_1e21_V_per_m2": -1.46, "asymmetry": 0.41}}}, "structure": {"cell": {"a": 5.128, "b": 10.299, "c": 3.594}, "sites": [["Mn", "2a", 0, 0, 0], ["Ni", "2c", 0, 0.5, 0], ["Ni", "4g", 0.0031, 0.2501, 0], ["Ni", "4h", 0.2457, 0.626, 0.5], ["Rh", "4h", 0.2536, 0.8721, 0.5]], "relaxed_in": "r²SCAN", "starting_structure": "a calculated one from the Alexandria database"}, "ground_state": {"method": "r²SCAN", "program": "our DFT code", "energy_above_hull_meV_per_atom": 49, "magnetic_order": "ferromagnetic"}, "notes_on_the_results": {"notes": ["By Löwdin's projections, Mn's d orbitals hold 5.64 electrons, and dxy + dx²−y² − (dxz + dyz)/2 − dz² is −0.02, with z along the axis of Vzz. These counts move charge from anions to cations, so they compare only between sites with like neighbours, and to about 0.03 electron. A positive imbalance makes Vzz more positive, but uneven p orbitals, which aren't counted, often outweigh it.", "The gradient at Ni1, Ni2 and Ni3 is less sure than the known error says. In our repeats of gradients over 0.3 × 10²¹ V/m² that passed our other checks, our DFT code's and VASP's sizes differed by over a quarter at 17 of 48 sites of Ni and 12 of 44 of Ir, against 4% of all others.", "At Ni1, Ni2, Ni3 and Rh, a coarser mesh of k-points may change the gradient by up to a quarter, or by 0.04 × 10²¹ V/m² where it is small.", "Where the asymmetry is near 1, Vzz's sign and axis say little."]}, "run_times": {"this_property": ["Our DFT code, r²SCAN single point with electric field gradients, 2 runs (16 atoms, spin-polarised): 37 s (448 k-points) and 4.5 min (1,000 k-points) on 16 vCPUs.", "Our DFT code, r²SCAN single point (16 atoms, 448 k-points, spin-polarised): 74 s on 16 vCPUs (Intel Xeon).", "Together these used 1.7 vCPU-hours."]}}